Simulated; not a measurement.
{"formula": "In4IBr3", "space_group": "Cmmm", "property": "spin–orbit splittings at the band edges", "method": {"name": "r²SCAN with spin–orbit coupling", "program": "dft", "known_error": "In our tests on 11 semiconductors with no atom heavier than tellurium, r²SCAN's split-off energies were typically 5% under the measured ones (in Carrier and Wei, arXiv:cond-mat/0403409), while its gaps are usually too narrow, and its spin splittings have had only one test against measurement (Sakano et al., arXiv:1205.3005)."}, "notes": ["The bands, and so the gap, were made self-consistent with spin–orbit coupling, with no atom moved.", "The crystal has an inversion, which with time reversal keeps every level twofold, so no band's spins are split."], "caution": "The crystal's structure or ground state is in some doubt; see the notes after the results.", "structure": {"cell": {"a": 9.317, "b": 13.277, "c": 4.724}, "sites": [["In", "4g", 0.2374, 0, 0], ["In", "4j", 0, 0.244, 0.5], ["I", "2c", 0.5, 0, 0.5], ["Br", "2d", 0, 0, 0.5], ["Br", "4e", 0.25, 0.25, 0]], "relaxed_in": "r²SCAN+rVV10", "starting_structure": "a calculated one from the Alexandria database"}, "values": {"r²SCAN_gap_without_the_coupling_eV": 1.07, "r²SCAN_gap_with_the_coupling_eV": 1.02, "valence_top_at": "Γ", "conduction_bottom_at": "Γ", "valence_spin_splitting_meV": 0, "valence_spin_splitting_coefficient_α_eV_Å": 0, "conduction_spin_splitting_meV": 0, "conduction_spin_splitting_coefficient_α_eV_Å": 0}, "ground_state": {"method": "r²SCAN+rVV10", "program": "dft", "energy_above_hull_meV_per_atom": 77, "magnetic_order": "none"}, "notes_on_the_results": {"notes": ["Without the coupling, neither edge is a threefold level that lies clear of the other bands, so no split-off energy is given.", "The remaining notes are on the crystal's structure and ground state.", "At its size, the gap in r²SCAN+rVV10 is typically 20 to 40% too narrow, by our tests, and can be under half the real one."]}, "run_times": {"this_property": ["r²SCAN single point, 2 runs (8 atoms): 5 s (32 k-points) and 9 s (120 k-points) on 4 vCPUs (Intel Xeon).", "r²SCAN single point with band energies, 2 runs (8 atoms, 32 k-points): 14 s (bands at 27 k-points) and 17 s (bands at 79 k-points) on 4 vCPUs (Intel Xeon).", "r²SCAN+SOC single point with band energies (8 atoms, 32 k-points, with a search for the band edges over many further k-points): 12 s on 16 vCPUs (Intel Xeon).", "Together these used 6.2 vCPU-minutes."]}}